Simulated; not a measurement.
{"formula": "Cd2Sn2AsP3", "space_group": "C2", "property": "point defect", "of": {"defect": "C on P's site", "site": ["P", "2b", 0, 0.751, 0.5]}, "method": {"name": "r²SCAN+rVV10 supercell at one k-point, searched from several starting structures in PBEsol, corrected for its size, and set against HSE06's band edges", "program": "VASP 6.6.1, with our DFT code for the band edges and the permittivity, and pydefect 0.10.1 for the correction", "known_error": "Twenty-four acceptors' levels were 0.26 eV from measured ones on average, and mostly too deep; formation energies were 0.5 eV off for Schottky and Frenkel pairs, nearly all in halides, and a like calculation of neutral oxygen vacancies was 0.8 eV off."}, "notes": ["Charges from +1 to −1 were calculated, in a supercell of 48 atoms whose images lie 11.1 Å apart. There, at one mean-value k-point, away from Γ, VASP relaxed twelve defect structures with PBEsol, and then, with r²SCAN+rVV10, the best at each charge that the defect held. A relaxation stops, often at its first step in the second functional, once it is predicted to gain under 4 meV more in the first or 8 meV in the second, and that gain is counted. One that runs out of steps may have up to 50 meV left. The size correction (after Kumagai and Oba) uses a static permittivity of 13.9 to 14.3 by axis. Of two sites it is on the one that is lowest at a charge of −1, by 0.07 eV in PBEsol. Its other charges were started only there, and on another site its levels may differ.", "Only the nearest neighbours are listed, so longer bonds may be left out."], "caution": "Some of these results are doubtful; see the notes after them.", "values": {"host_band_gap_eV": 0.97, "stable_charges": [0, -1], "transition_levels": [{"charges": "0/-1", "above_valence_band_eV": 0.02, "below_conduction_band_eV": 0.94, "kind": "shallow acceptor"}], "formation_energy_with_fermi_level_at_valence_band_top_eV": {"0": 3.11, "-1": 3.13}, "formation_energy_with_fermi_level_in_mid_gap_eV": 2.65, "growth_for_these_energies": {"favours_the_defect": "most", "chemical_potentials_from_elements_at_0_K_eV": {"C": 0.0, "P": -0.33}, "in_equilibrium_with": ["elemental C", "elemental Cd", "elemental Sn", "solid CdSnP₂ from the Materials Project"]}}, "structure": {"cell": {"a": 13.079, "b": 5.939, "c": 5.977, "beta": 116.97}, "sites": [["Cd", "4c", 0.1297, 0, 0.8697], ["Sn", "4c", 0.1256, 0.511, 0.3785], ["As", "2a", 0, 0.2561, 0], ["P", "2b", 0, 0.751, 0.5], ["P", "4c", 0.2505, 0.2596, 0.7409]], "relaxed_in": "r²SCAN+rVV10", "starting_structure": "a calculated one from the Open Quantum Materials Database"}, "ground_state": {"method": "r²SCAN+rVV10", "program": "our DFT code", "energy_above_hull_meV_per_atom": 2, "magnetic_order": "none"}, "notes_on_the_results": {"notes": ["Aligned by the mean electrostatic potential, HSE06's valence-band top lies 0.22 eV below r²SCAN+rVV10's, and its conduction-band bottom 0.15 eV above r²SCAN+rVV10's, whose gap is 0.60 eV with the supercell's settings. These values leave out spin–orbit coupling, which narrows the ground state's gap by 0.02 eV. Unless it is said below, a deep level stays put while those edges move, so its depth changes by that edge's shift.", "The level (0/−1) is shallow: no deeper state of its hole was found by a search that began in PBEsol, and a hydrogen-like model with a calculated band mass of 0.35 free-electron masses binds it by roughly 0.024 eV.", "At a charge of −1, it has 2 Sn at 2.15 Å and 2 Cd at 2.25 Å, where P had 2 Sn at 2.52 Å and 2 Cd at 2.56 Å.", "These energies put the crystal 2 meV per atom above its competing phases of other formulas, which is within the functional's error, so it is taken as level with them, which narrows the chemical potentials' range or fixes them.", "With the Fermi level at the valence-band top, the formation energy is 4.70 eV at a charge of +1. By these runs that charge is never stable, and in a larger cell the defect may not keep it.", "The remaining notes are on the crystal's structure and ground state.", "At its size, the gap in r²SCAN+rVV10 is typically 20 to 40% too narrow, by our tests, and can be under half the real one."]}, "run_times": {"this_property": ["Our DFT code, r²SCAN single point, 2 runs (8 atoms): 12 s (48 k-points) and 27 s (200 k-points) on 4 vCPUs.", "Our DFT code, r²SCAN single point with band energies, 2 runs (8 atoms, 128 k-points): 17 s (bands at 5 k-points) and 34 s (bands at 194 k-points) on 4 vCPUs (Intel Xeon 6975P-C).", "Our DFT code, HSE06 single point (8 atoms, 75 k-points): 68 s on 16 vCPUs (AMD EPYC).", "Our DFT code, r²SCAN single point with band energies (8 atoms, 5×5×5 k-mesh, bands at 4 k-points): 10 s on 4 vCPUs (Intel Xeon 6975P-C).", "Our DFT code, r²SCAN DFPT Γ-point phonons, permittivity and Born charges with their ground state (8 atoms, 200 k-points, further k-points of its own for the field's response): 20 min on 4 vCPUs (Intel Xeon Platinum 8259CL).", "pydefect, finite-size charge corrections, 12 runs: 2 to 5 s each on 4 vCPUs, summing to 41 s.", "Its runs, timed or not, include those on the perfect crystal, and any on an element, but not those behind its hull of competing phases."]}}